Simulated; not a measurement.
{"molecule": "V(OH)3", "what": "The cross section and rate for the ionisation of trihydroxovanadium by electrons, with its polarisability, in the gas", "formula": "H3O3V", "ligands": {"OH": "hydroxo"}, "about": "Each species is calculated as one molecule in vacuum, in its lowest form found. Molecules are chosen to fill series, and some have never been made.", "series": ["The ions of M(OH)3, in the gas", "The ions of VX3, in the gas", "The ions of V(OH)ₙ, in the gas"], "method": {"structure": "The lowest form found of the neutral, a triplet, from starts that the learned potential OrbMol-v2 proposed. It was relaxed in ωB97X-D3(BJ), in PySCF.", "cross_section": "The binary-encounter-Bethe (BEB) model of Kim and Rudd (Phys. Rev. A 50, 3954), a formula with no fitted constant, on the binding and kinetic energies of Hartree–Fock orbitals from PySCF 2.15.1. Those are in def2-TZVP. The level with the largest share (29%) of the orbital that ωB97X-D3(BJ)'s ion lacks is moved to ωB97M-V's vertical ionisation energy, as is any that lies above that, and the others keep Hartree–Fock's energies, which are often too deep. The rates depend strongly on those levels, so they're rougher than the peak. It's the total over all the ions that a collision gives, but leaves out excitation followed by autoionisation. Orbitals of like energies are listed together. Atoms beyond Ne have that basis uncontracted, and SBKJC core potentials, after Huo and Kim (Chem. Phys. Lett. 319, 576). Ionisation from those cores is left out.", "on_G₀W₀'s_levels": "The same sum, on ωB97X-D3(BJ)'s orbitals in that basis, with their binding energies from PySCF's G₀W₀ (density-fitted, by analytic continuation), and with no level moved. Each estimates a band of the photoelectron spectrum, without spin–orbit coupling, though beyond about 20 eV a real band often breaks up into satellites. Levels that DFT puts deeper than 40 eV only keep DFT's energies, and are marked so. A level's make-up is Löwdin's, in the free atoms' orbitals. Each spin has levels of its own, which only roughly stand for the ion's multiplets.", "dipole_and_polarisability": "ωB97M-V without its VV10 term, in PySCF, with all electrons in x2c-TZVPPall and diffuse functions. The polarisability is the electronic part alone, from the dipole in small static fields."}, "checks_against_measurements": ["On 1 measured peak cross section of a transition metal's compound, BEB on Hartree–Fock's levels is off by 0.30 Å² (2.0%), but that is too few to judge. BEB on G₀W₀'s levels is off by 9.7%.", "The rates, and the cross sections away from the peak, aren't checked.", "On 23 measured first photoelectron bands of transition metals' compounds (mostly closed shells), G₀W₀ is off by a mean of 0.25 eV (2.6%) and at most 0.7 eV, which passes the limit of 5% that was set beforehand. Their deeper levels aren't checked.", "On 16 measured polarisabilities (of hydrides, halides, three metallocenes and OsO4), ωB97M-V is off by a mean of 0.31 Å³ (3.6%), which passes the limit of 6% that was set beforehand, as do its trends. It had no case like this one, so this counts as unchecked."], "doubts": ["Some of these results are doubtful; see the notes after them."], "vertical_ionisation_energy_eV": {"ωB97M-V": 8.59, "PBE0-D3(BJ)": 8.46, "r²SCAN-D4": 8.0, "B2GP-PLYP-D3(BJ)": 8.18, "CCSD(T)": 8.32}, "Hartree–Fock_orbitals_[binding_eV,kinetic_eV,electrons]": [[12.3, 81.8, 1, "moved to the ionisation energy"], [12.5, 72.5, 1], [12.7, 60.5, 1], [12.8, 87.8, 1], [13.4, 58.6, 3], [13.8, 57.9, 3], [14.1, 59.4, 2], [14.7, 87.0, 1], [15.0, 96.7, 1], [17.8, 56.4, 3], [18.4, 66.8, 1], [18.5, 54.2, 1], [19.0, 63.2, 1], [34.9, 74.7, 6], [53.1, 74.7, 1], [55.1, 73.6, 2], [59.2, 74.7, 2], [60.6, 75.5, 1], [87.5, 41.0, 1], [91.9, 41.2, 1], [558.6, 794.4, 6]], "BEB_cross_section_Å²": {"10 eV": 0.0686, "12 eV": 0.168, "15 eV": 0.679, "20 eV": 2.27, "30 eV": 4.88, "50 eV": 7.38, "70 eV": 8.3, "100 eV": 8.59, "200 eV": 7.51, "500 eV": 4.79, "1000 eV": 3.0}, "its_peak": {"eV": 98, "Å²": 8.59}, "BEB_rate_coefficient_for_Maxwellian_electrons_m³_per_s": {"kT = 2 eV": {"value": 1.3e-16, "with_the_methods'_highest_and_lowest_ionisation_energies": [1.3e-16, 1.7e-16]}, "kT = 3 eV": {"value": 1.1e-15, "with_the_methods'_highest_and_lowest_ionisation_energies": [1.1e-15, 1.3e-15]}, "kT = 5 eV": {"value": 8.2e-15, "with_the_methods'_highest_and_lowest_ionisation_energies": [8.2e-15, 8.7e-15]}, "kT = 10 eV": {"value": 4.8e-14, "with_the_methods'_highest_and_lowest_ionisation_energies": [4.8e-14, 4.9e-14]}}, "on_G₀W₀'s_levels": {"G₀W₀_levels_[binding_eV,kinetic_eV,electrons,make-up]": [[8.6, 125.1, 1, "68% V 3d, 23% O 2p"], [9.0, 111.6, 1, "78% V 3d"], [11.2, 62.7, 2, "98% O 2p"], [11.9, 60.3, 3, "95% O 2p"], [12.3, 62.7, 5, "84% O 2p"], [12.7, 63.2, 2, "82% O 2p"], [16.4, 59.9, 4, "70% O 2p"], [17.1, 58.2, 2, "70% O 2p"], [30.1, 75.6, 5, "76% O 2s"], [30.5, 75.1, 1, "74% O 2s"], [47.0, 74.2, 1, "100% V 3p", "DFT's"], [48.4, 73.0, 2, "97% V 3p", "DFT's"], [50.2, 74.2, 3, "98% V 3p", "DFT's"], [75.6, 40.6, 1, "98% V 3s", "DFT's"], [77.7, 40.8, 1, "98% V 3s", "DFT's"], [522.5, 793.9, 6, "100% O 1s", "DFT's"]], "BEB_cross_section_Å²": {"10 eV": 0.0798, "12 eV": 0.284, "15 eV": 1.42, "20 eV": 3.47, "30 eV": 6.4, "50 eV": 9.16, "70 eV": 10.1, "100 eV": 10.3, "200 eV": 8.88, "500 eV": 5.59, "1000 eV": 3.49}, "its_peak": {"eV": 92, "Å²": 10.3}, "BEB_rate_coefficient_for_Maxwellian_electrons_m³_per_s": {"kT = 2 eV": 2.3e-16, "kT = 3 eV": 1.9e-15, "kT = 5 eV": 1.2e-14, "kT = 10 eV": 6.6e-14}, "agreement": "Its first level, at 8.65 eV, is 1% above ωB97M-V's vertical ionisation energy. Its peak is 20% above that on Hartree–Fock's levels, and its rate at kT = 3 eV is 69% above theirs."}, "in_ωB97M-V": {"dipole_moment_D": 2.04, "mean_polarisability_Å³": 7.06}, "atoms_in_ωB97X-D3(BJ)_Å": "V 0.000 0.000 0.000; O 0.111 0.462 -1.718; H -0.434 0.530 -2.501; O -1.577 -0.054 0.870; H -2.128 0.666 1.184; O 1.458 -0.150 1.044; H 2.061 0.512 1.386", "notes_on_the_results": {"doubts": ["CCSD(T) is unsure, since its triples move it by 0.81 eV for the vertical ionisation energy."]}, "run_times": ["ωB97X-D3(BJ) relaxations of a neutral species, with its vibrations, and its single points in four functionals and with spin–orbit coupling, and its ions at that structure, its Hartree–Fock orbitals and its dipole in small fields, in PySCF (7 atoms): 711 s on 4 vCPUs (AMD EPYC).", "ωB97X-D3(BJ) single points of a neutral and its cation, with the neutral's Hartree–Fock orbitals and G0W0 levels, in PySCF (7 atoms): 75 s on 4 vCPUs (AMD EPYC)."]}